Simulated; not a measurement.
{"formula": "RbLiPbO3", "space_group": "P2_1/m", "property": "spin–orbit splittings at the band edges", "method": {"name": "r²SCAN with spin–orbit coupling", "program": "dft", "known_error": "In our tests on 11 semiconductors with no atom heavier than tellurium, r²SCAN's split-off energies were typically 5% under the measured ones (in Carrier and Wei, arXiv:cond-mat/0403409), while its gaps are usually too narrow, and its spin splittings have had only one test against measurement (Sakano et al., arXiv:1205.3005)."}, "notes": ["The bands, and so the gap, were made self-consistent with spin–orbit coupling, with no atom moved.", "The crystal has an inversion, which with time reversal keeps every level twofold, so no band's spins are split.", "Coordinates of k are in the reciprocal axes of the conventional cell.", "The remaining notes are on the crystal's structure and ground state.", "The gap in r²SCAN is typically 20 to 30% too narrow, by our tests."], "structure": {"cell": {"a": 7.603, "b": 3.436, "c": 7.781, "beta": 109.99}, "sites": [["Rb", "2e", 0.2149, 0.25, 0.2571], ["Li", "2e", 0.0777, 0.25, 0.5929], ["Pb", "2e", 0.6809, 0.25, 0.1538], ["O", "2e", 0.1423, 0.25, 0.8606], ["O", "2e", 0.5256, 0.25, 0.8578], ["O", "2e", 0.8206, 0.25, 0.4387]], "relaxed_in": "r²SCAN", "starting_structure": "a calculated one from the Alexandria database"}, "values": {"r²SCAN_gap_without_the_coupling_eV": 1.72, "r²SCAN_gap_with_the_coupling_eV": 1.75, "valence_top_at": "near k = (0, 0.21, 0.02)", "conduction_bottom_at": "Γ", "valence_spin_splitting_meV": 0, "valence_spin_splitting_coefficient_α_eV_Å": 0, "conduction_spin_splitting_meV": 0, "conduction_spin_splitting_coefficient_α_eV_Å": 0}, "ground_state": {"method": "r²SCAN", "program": "dft", "energy_above_hull_meV_per_atom": 0, "magnetic_order": "none"}, "notes_on_the_results": {"notes": ["Without the coupling, neither edge is a threefold level that lies clear of the other bands, so no split-off energy is given."]}, "run_times": {"this_property": ["r²SCAN+SOC single point with band energies (12 atoms, 48 k-points, with a search for the band edges over many further k-points): 21 s on 16 vCPUs (Intel Xeon)."]}}